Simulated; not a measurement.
{"formula": "ScHfZr4Ge4", "space_group": "P4/m", "property": "Bader charges", "method": {"name": "r²SCAN, with Bader's analysis of the density", "program": "our DFT code", "known_error": "In our tests on over 100 crystals, our DFT code's and VASP's mean charges of an element differed by 0.01 e in the median, and by about 0.3 e at most, in perchlorates, where our DFT code's match a calculation with all the electrons."}, "notes": ["A Bader charge is not an oxidation state: in a salt it's usually smaller, and in an alloy it also counts how the atoms share the space.", "Our own script averages the atoms' charges, and gives any maximum of the density on a bond between two like atoms of a non-metal or metalloid to those atoms.", "Electrons between the atoms, as in an electride, count as an atom's unless the density has a maximum there.", "The values leave out spin–orbit coupling."], "caution": "The crystal's structure or ground state is in some doubt; see the notes after the results.", "structure": {"cell": {"a": 7.174, "c": 3.773}, "sites": [["Sc", "1a", 0, 0, 0], ["Hf", "1c", 0.5, 0.5, 0], ["Zr", "4k", 0.1722, 0.3352, 0.5], ["Ge", "4j", 0.1303, 0.6317, 0]], "relaxed_in": "r²SCAN", "starting_structure": "a calculated one, made by putting other elements into a structure from the Materials Project or the Crystallography Open Database and relaxing it with the learned potential PET-OMat"}, "values": {"mean_charges_e": {"Sc": 1.33, "Hf": 0.86, "Zr": 1.17, "Ge": -1.71}, "mean_basin_volumes_Å3": {"Sc": 12.8, "Hf": 18.6, "Zr": 16.9, "Ge": 23.7}}, "ground_state": {"method": "r²SCAN", "program": "our DFT code", "energy_above_hull_meV_per_atom": 18, "magnetic_order": "ferromagnetic"}, "notes_on_the_results": {"notes": ["The remaining notes are on the crystal's structure and ground state.", "DFT often gives a metal weak moments that the real one lacks, so this one's may not be real."]}, "run_times": {"this_property": ["Our DFT code, r²SCAN single point with Bader charges (10 atoms, 450 k-points, spin-polarised): 32 s on 16 vCPUs (AMD EPYC)."]}}